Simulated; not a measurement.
{"formula": "ScZrFe", "space_group": "C2/m", "property": "magnetic ground state among collinear orders", "method": {"name": "r²SCAN", "program": "dft", "known_error": "On metals of V to Ni other than oxides and halides in our tests, it told rightly whether a magnet has a net moment or is an antiferromagnet in 82 of 96, made strong magnets' net moments 14% too large on average, and gave moments to 13 of 22 that have no magnetic order. Its competing phases and elements may have used any of our builds. Put on one zero, their energies agreed within 0.13 meV per atom in nine of ten, but about one magnetic run in fifty ended in another state."}, "notes": ["The moments are spins alone, and a site's is that within a sphere whose radius is about 0.4 of its atom's shortest bond.", "r²SCAN puts the magnetic metals Cr, Fe and Co too low in energy beside many of their compounds, so one that has been made can seem unstable, most of all where that element is among its competing phases.", "Plain r²SCAN's moments in the antiferromagnetic metals that we tested were about right where the measured ones are large, but 1 to 2 μB too high where those are about 2 μB or less. Plain r²SCAN also gives moments, small or large, to many metals that have no magnetic order."], "caution": "Some of these results are doubtful; see the notes after them.", "values": {"magnetic_order": "antiferromagnetic", "kind_of_order_is_decided_in_this_method": true, "net_moment_μB_per_formula_unit": 0.0, "site_moments_μB": {"Sc": [0.03, -0.03], "Zr": [0.26, -0.26], "Fe": [2.2, -2.2]}, "list_of_orders": [{"order": "the ground state's order (spins opposed in none of the Fe–Fe pairs at 2.34 Å, none at 3.40 Å, all at 4.59 Å, none at 5.17 Å, none at 6.80 Å and all at 6.84 Å)", "energy_meV_per_magnetic_atom": -17.1}, {"order": "spins opposed in none of the Fe–Fe pairs at 2.34 Å, none at 3.40 Å, all at 4.59 Å, all at 5.17 Å, none at 6.80 Å and none at 6.84 Å", "energy_meV_per_magnetic_atom": -1.8}, {"order": "parallel spins", "energy_meV_per_magnetic_atom": 0}, {"order": "spins opposed in none of the Fe–Fe pairs at 2.34 Å, none at 3.40 Å, none at 4.59 Å, all at 5.17 Å, none at 6.80 Å and all at 6.84 Å", "energy_meV_per_magnetic_atom": 15.4}, {"order": "spins opposed in all of the Fe–Fe pairs at 2.34 Å, none at 3.40 Å, all at 4.59 Å, none at 5.17 Å, none at 6.80 Å and none at 6.84 Å", "energy_meV_per_magnetic_atom": 255}]}, "structure": {"cell": {"a": 11.26, "b": 3.381, "c": 7.627, "beta": 125.08}, "sites": [["Sc", "4i", 0.1631, 0, 0.0743], ["Zr", "4i", 0.4055, 0, 0.6217], ["Fe", "4i", 0.1109, 0, 0.6652]], "relaxed_in": "r²SCAN", "starting_structure": "a calculated one from the Alexandria database"}, "ground_state": {"method": "r²SCAN", "program": "dft", "energy_above_hull_meV_per_atom": 134}, "notes_on_the_results": {"notes": ["By their coarse meshes of k-points, the list's energies can be several meV off.", "Spins are parallel out to 4.10 Å, and opposed in all of the Fe–Fe pairs at 4.51 Å and in none at 5.30 Å. The spins form (001) layers 2.1 to 4.2 Å apart, two up and two down.", "This is the lowest state found from 18 collinear starts. The list's distances and energies, per Fe, are from rougher runs with fewer k-points, on the structure relaxed from parallel spins. With the two compared states relaxed and with the full k-points, this state lies 23 meV per Fe below parallel spins. The list leaves out further states, from +67 up."]}}